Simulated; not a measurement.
{"formula": "BaAlSiH", "space_group": "P3m1", "property": "relaxed structure and formation energy", "method": {"name": "r²SCAN", "program": "dft", "known_error": "On compounds other than oxides and halides in our tests, it missed measured formation enthalpies by 0.06 eV per atom and volumes by 1.6% on average. Its competing phases and elements may have used any of our builds. Put on one zero, their energies agreed within 0.13 meV per atom in nine of ten, but about one magnetic run in fifty ended in another state."}, "notes": ["A learned potential took the relaxation's first steps, and DFT finished it. No distortion of lower symmetry was looked for, except any that an order of spins or orbitals brings, so the crystal may be unstable against one.", "The hull is built from a list of measured and predicted phases of these elements, in the same method. Most of those were relaxed by a learned potential and then loosely by DFT, which in a few left the potential's cell as it was.", "The formation energy leaves out zero-point energy, which matters with so much hydrogen.", "The formation energy is relative to bcc Ba, fcc Al, diamond Si and H₂ molecules.", "Our list of phases has no other structure of this formula, so none was compared."], "structure": {"cell": {"a": 4.318, "c": 5.257}, "sites": [["Ba", "1a", 0, 0, 0], ["Al", "1b", "1/3", "2/3", 0.4622], ["Si", "1c", "2/3", "1/3", 0.5419], ["H", "1b", "1/3", "2/3", 0.1338]], "relaxed_in": "r²SCAN", "before_relaxation": {"source": "a calculated one from the Materials Project", "space_group": "P3m1", "cell": {"a": 4.334, "c": 5.263}, "sites": [["Ba", "1a", 0, 0, 0], ["Al", "1b", "1/3", "2/3", 0.4648], ["Si", "1c", "2/3", "1/3", 0.5419], ["H", "1b", "1/3", "2/3", 0.1345]]}}, "values": {"formation_energy_eV_per_atom": -0.545, "energy_above_hull_meV_per_atom": 0, "cohesive_energy_eV_per_atom": 3.7, "band_gap_eV": 0.97, "gap_is_direct": false, "least_direct_gap_eV": 1.39, "density_g_per_cm3": 3.78, "volume_Å3_per_atom": 21.22, "magnetic_order": "none", "dimensions_of_bonding": 3, "is_polar": true, "nearest_neighbours_Å": {"Al–H": 1.73, "Al–Si": 2.53, "Ba–H": 2.59}, "neighbours": {"Ba": "3 H at 2.59 Å, 3 Si at 3.47 Å and 3 Al at 3.48 Å [3 more Si at 3.79 Å]", "Al": "1 H at 1.73 Å, 3 Si at 2.53 Å and 3 Ba at 3.48 Å", "Si": "3 Al at 2.53 Å and 3 Ba at 3.47 Å [3 more Ba at 3.79 Å]", "H": "1 Al at 1.73 Å and 3 Ba at 2.59 Å [HAlBa₃ tetrahedron, angles 106 to 113°]"}, "lowest_mixture_of_other_formulas": [{"formula": "BaAl2Si2", "space_group": "Pnma", "share_of_atoms": 0.625, "formation_energy_eV_per_atom": -0.369, "structure_is_from": "the Materials Project"}, {"formula": "BaH2", "space_group": "Pnma", "share_of_atoms": 0.375, "formation_energy_eV_per_atom": -0.637, "structure_is_from": "the Materials Project"}], "energy_above_that_mixture_meV_per_atom": -75}, "notes_on_the_results": {"notes": ["Through its 3 H, Ba shares corners with 6 Ba (Ba–H–Ba 113°). That count leaves out Al and Si.", "The relaxed crystal is itself among the listed phases, one from the Materials Project, and the Materials Project or the COD lists a sample in its space group.", "No moments survive from a start with parallel spins.", "The band gap is indirect, from a point near k = (0.02, 0.02, 0.5) to a point near k = (0.47, 0, 0.06). The least direct gap lies at a point near k = (0.42, 0, 0.16). Here k is in the reciprocal axes of the conventional cell.", "At its size, the gap in r²SCAN is typically 20 to 40% too narrow, by our tests, and can be under half the real one."]}, "run_times": {"relaxation_and_ground_state": ["r²SCAN single point, 2 runs (4 atoms): 6 s (135 k-points, spin-polarised) and 6 s (525 k-points) on 4 vCPUs (AMD EPYC).", "r²SCAN relaxation (4 atoms, 135 k-points, 5 steps): 7 s on 4 vCPUs (AMD EPYC).", "r²SCAN single point with band energies, 3 runs (4 atoms, 135 k-points): from 5 s (bands at 40 k-points) to 8 s (bands at 106 k-points) on 4 vCPUs (AMD EPYC), summing to 18 s.", "Together these used 2.5 vCPU-minutes."]}}